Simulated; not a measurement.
{"formula": "Y2Al3Si2", "space_group": "C2/m", "property": "electric field gradients and quadrupole couplings", "method": {"name": "r²SCAN", "program": "dft", "known_error": "In our tests on 74 crystals, 83 quadrupole couplings of various elements lay typically 10% from the measured ones, and within 25% four times in five, though small ones can be far off."}, "notes": ["The gradients are for atoms at rest. Vzz is the tensor's principal value of largest size. A coupling is the size of eQVzz/h, for the isotope's tabulated quadrupole moment Q (Stone, IAEA, INDC(NDS)-0833, 2021). A site's number counts its element's sites in the structure's order."], "caution": "Some of these results are doubtful; see the notes after them.", "values": {"sites": {"Y": {"Vzz_1e21_V_per_m2": -2.48, "asymmetry": 0.69}, "Al1": {"Vzz_1e21_V_per_m2": 1.99, "asymmetry": 0.85, "Vzz_axis": "at 47° to its shortest bond (to Si)", "isotope": "27Al", "quadrupole_coupling_size_MHz": 7.04, "highest_NQR_line_MHz": 1.91}, "Al2": {"Vzz_1e21_V_per_m2": -0.74, "asymmetry": 0.31, "Vzz_axis": "at 89° to its shortest bond (to Si)", "isotope": "27Al", "quadrupole_coupling_size_MHz": 2.64, "highest_NQR_line_MHz": 0.778}, "Si": {"Vzz_1e21_V_per_m2": 2.02, "asymmetry": 0.6}}}, "structure": {"cell": {"a": 10.168, "b": 4.041, "c": 6.61, "beta": 101.09}, "sites": [["Y", "4i", 0.3797, 0, 0.6778], ["Al", "2a", 0, 0, 0], ["Al", "4i", 0.3066, 0, 0.1316], ["Si", "4i", 0.092, 0, 0.6414]], "relaxed_in": "r²SCAN", "starting_structure": "a measured one from the Crystallography Open Database"}, "ground_state": {"method": "r²SCAN", "program": "dft", "energy_above_hull_meV_per_atom": 0, "magnetic_order": "none"}, "notes_on_the_results": {"notes": ["By Löwdin's projections, Al1's p orbital along the axis of Vzz holds 0.57 electrons, and the two across it 0.72 each on average; Al2's p orbital along the axis of Vzz holds 0.81 electrons, and the two across it 0.68 each on average. These counts move charge from anions to cations, so they compare only between sites with like neighbours, and to about 0.03 electron. So small an imbalance says little about the gradient.", "At Y and Si, a coarser mesh of k-points may change the gradient by up to a quarter, or by 0.04 × 10²¹ V/m² where it is small.", "Where the asymmetry is near 1, Vzz's sign and axis say little."]}, "run_times": {"this_property": ["r²SCAN single point with electric field gradients, 2 runs (7 atoms): 10 s (1,600 k-points) and 16 s (3,200 k-points) on 16 vCPUs (Intel Xeon).", "r²SCAN single point (7 atoms, 750 k-points): 18 s on 16 vCPUs (Intel Xeon).", "Together these used 12 vCPU-minutes."]}}